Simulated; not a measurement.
{"formula": "NaCuSe", "space_group": "P4/nmm", "property": "refractive index and optical absorption", "method": {"name": "r²SCAN by independent particles, moved to HSE06's gap, without excitons, local fields, phonons or spin–orbit coupling", "program": "dft", "known_error": "In our tests on 54 crystals with direct gaps over 1.2 eV, it missed the refractive index measured below the gap by 3% on average, while Abbe numbers were about a quarter too high, and absorption near the edge was often only half the measured."}, "notes": ["The onsets share the error of HSE06's gap. In our tests on 80 compounds of Cu or Ag, HSE06 missed the measured gap by 0.35 eV on average, and was usually too narrow.", "The remaining notes are on the crystal's structure and ground state.", "A real form can lie above another if it is made at high pressure or temperature. DFT can also misrank two forms, as r²SCAN puts rutile above anatase, and hcp Co above bcc.", "r²SCAN puts Cu's and Ag's filled d levels too high, so such a compound's gap is typically 0.6 to 1.1 eV too narrow, and can close."], "caution": "Some of these results are doubtful; see the notes after them.", "structure": {"origin_choice": 2, "cell": {"a": 4.053, "c": 6.826}, "sites": [["Na", "2c", 0.25, 0.25, 0.338], ["Cu", "2a", 0.75, 0.25, 0], ["Se", "2c", 0.25, 0.25, 0.7772]], "relaxed_in": "r²SCAN", "starting_structure": "a measured one from the Crystallography Open Database"}, "values": {"refractive_index_at_long_wavelengths": 2.57, "electronic_permittivity": 6.61, "refractive_index_at_589_nm": 2.74, "refractive_index_at_589_nm_by_polarisation": {"across c": 2.68, "along c": 2.86}, "birefringence_at_long_wavelengths": 0.06, "birefringence_at_589_nm": 0.175, "abbe_number": null, "onset_of_direct_absorption_at_1_per_μm_eV": 1.25, "onset_above_band_gap_eV": 0.02, "onset_of_direct_absorption_at_10_per_μm_eV": 2.81, "direct_absorption_at_589_nm_per_μm": 5.4, "efficiency_of_an_ideal_solar_cell_0.5_μm_thick_by_direct_absorption_percent": 31.4}, "ground_state": {"method": "r²SCAN", "program": "dft", "energy_above_hull_meV_per_atom": 41, "magnetic_order": "none"}, "notes_on_the_results": {"notes": ["Every transition is moved up by 0.65 eV, which makes the least direct gap 1.22 eV, as in HSE06. That is also its band gap.", "The transition across r²SCAN's least direct gap, at Γ, is allowed: its Kane energy 2|p|²/m is 2.71 eV, as a mean over polarisations (4.1 across c and 0.00 along c). That is summed over the 2 transitions within about 0.03 eV of the lowest.", "Some polarisation reaches 1 per μm at 1.23 eV, and at 1.83 eV all of them do, a spread of 0.60 eV. By axis, it is first reached at 1.23 eV across c and 1.83 eV along c.", "Up to 8 eV, the mean ε₂, smoothed, has peaks of 4.6 at 3.5 eV, 7.8 at 6.1 eV and 12 at 7.4 eV.", "Light of 589 nm lies above the direct gap, so the index there is the real part of a complex one, which we haven't tested and which can change fast with the wavelength. The mean index rises by 0.0637 from 656 to 486 nm, for an Abbe number of 27.3, which doesn't count, since the crystal absorbs at or near those wavelengths.", "Sunlight (AM1.5G) offers 38.9 mA/cm² above the band gap of 1.22 eV, of which a film 500 nm thick on a mirror, with no reflection at its front, absorbs 36.8. With only the radiative loss of a perfect absorber with that gap, a film's efficiency would be 31.4%. That is as uncertain as the absorption near the edge.", "The shift exceeds the gap that it corrects, so the strength of the absorption near the edge is uncertain.", "Spin–orbit coupling, which is left out, narrows the band gap by 0.05 eV, and may move the onsets by as much.", "The remaining notes are on the crystal's structure and ground state.", "Another structure of this formula, one built by analogy with a form of KCuSe, in space group P6_3/mmc, lies 16 meV per atom below the crystal."]}, "run_times": {"this_property": ["HSE06 single point with band energies (6 atoms, 128 k-points, bands at 1 k-point): 18 s on 16 vCPUs (AMD EPYC).", "r²SCAN single point with independent-particle optics, 2 runs (6 atoms, 294 k-points): 10 s (1 k-point for the optics, 9 empty bands) and 2.1 min (23 empty bands) on 4 vCPUs (AMD EPYC).", "Together these used 14 vCPU-minutes."]}}